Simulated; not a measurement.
{"formula": "EuMnO3", "space_group": "Pnma", "property": "relaxed structure and ground state", "method": {"name": "vdW-DF2", "program": "VASP 6.6.1", "in_general": "The crystal is relaxed with density functional theory in VASP, a plane-wave PAW code, using vdW-DF2, a nonlocal van der Waals functional, with spin. DFT starts from a learned potential's guess (PET-MAD or PET-OMat) where that lies near the starting structure, and from the starting structure too where the guess goes far. A few collinear magnetic orders are tried wherever a moment survives, and the relaxation keeps the starting symmetry unless such an order lowers it. All this is at 0 K, for perfectly ordered crystals, without zero-point energy, spin–orbit coupling or a Hubbard U. VASP gives the energies, forces and stresses, and our own optimiser moves the atoms and the cell, with the stress corrected for the finite cutoff.", "caveats": ["This functional's exchange is a GGA's, which makes a magnetic insulator's gap far too narrow, or closes it. In our test rev-vdW-DF2 gave NiCl₂ 1.0 eV, where HSE06 gave 4.2.", "The ground state's runs didn't search the filling of the open d or f shell, so a state of lower energy, perhaps with a gap, may have been missed."]}, "notes": ["Eu's 4f electrons are in the valence. Functionals often place such levels poorly, and we haven't tested vdW-DF2 on them.", "This functional's exchange is a GGA's, which makes a magnetic insulator's gap far too narrow, or closes it. In our test rev-vdW-DF2 gave NiCl₂ 1.0 eV, where HSE06 gave 4.2."], "caution": "Some of these results are doubtful; see the notes after them.", "values": {"volume_Å3_per_atom": 12.09, "density_g_per_cm3": 7.0, "formation_energy_eV_per_atom": -2.727, "band_gap_eV": 0.0, "magnetic_order": "ferrimagnetic", "net_spin_moment_μB_per_formula_unit": 2.99, "largest_atomic_spin_moment_μB": 6.28}, "structure": {"cell": {"a": 5.577, "b": 7.839, "c": 5.531}, "sites": [["Eu", "4c", 0.0377, 0.25, 0.4942], ["Mn", "4a", 0, 0, 0], ["O", "4c", 0.4869, 0.25, 0.5677], ["O", "8d", 0.2123, 0.5354, 0.7123]], "relaxed_in": "vdW-DF2", "starting_structure": "a measured one from the Crystallography Open Database", "before_relaxation": {"space_group": "Pnma", "cell": {"a": 5.866, "b": 7.448, "c": 5.34}, "sites": [["Eu", "4c", 0.0759, 0.25, 0.4841], ["Mn", "4a", 0, 0, 0], ["O", "4c", 0.47, 0.25, 0.6], ["O", "8d", 0.1746, 0.5487, 0.7065]]}}, "measured": ["Measured at an unlisted temperature: a = 5.866 Å, b = 7.448 Å and c = 5.340 Å (Mori et al., Materials Letters 54, 238, 2002; COD 1531803). The relaxed volume is 3.6% larger. In the measured cell, the relaxed fractional coordinates put every atom within 0.25 Å of its measured place. One Eu atom's 8 nearest O in the measured crystal lie at a mean of 2.46 Å, and in the relaxed one the same atoms lie at a mean of 2.59 Å. Either the calculation or the measurement may be at fault, since published coordinates are often much less sure than the cell."], "notes_on_the_results": {"notes": ["Relaxed EuMnO₃: space group Pnma, 20 atoms in the primitive cell, 12.09 Å³ per atom, 7.00 g/cm³", "Neighbours: Eu has 10 O (8 at 2.44 to 2.72 and 2 at 3.10 to 3.12 Å) [2 more O at 3.31 Å]. Mn has 6 O (4 at 2.00 and 2 at 2.01 Å) [MnO₆ octahedron]. O1 has 2 Mn at 2.00 Å (158° apart) and 4 Eu (2 at 2.44 to 2.54 and 2 at 3.10 to 3.12 Å). O2 has 2 Mn at 2.00 and 2.01 Å (157° apart) and 3 Eu (1 at 2.47, 1 at 2.68 and 1 at 2.72 Å). The shortest Eu–Mn distance is 3.24 Å, Eu–Eu 3.88 Å and Mn–Mn 3.92 Å.", "DFT ends in this structure both from the starting structure and from a learned potential's guess.", "Formation energy: −2.727 eV per atom, from bcc Eu (space group Im-3m, antiferromagnetic in vdW-DF2), antiferromagnetic γ-Mn (space group I4/mmm, not its usual form) and O₂ molecules.", "A moment of about 6 μB marks Eu as trivalent, or nearly so. The real trivalent ion has no moment in its ground state, since its orbital moment, which is left out here, cancels its spin. Functionals also tend to put its one empty majority-spin 4f level too low, which can make a gap far too narrow.", "Magnetism: ferrimagnetic, with a net moment of 2.99 μB per formula unit (μ₀M = 0.576 T). Spins are opposed in all of the Eu–Mn pairs at 3.24 Å and in all at 3.37 Å. The pairs of Mn spins that O bridges at over 140° are Mn–O–Mn at 3.92 Å (157 to 158°). The moments within atomic spheres, whose radii are about 0.4 of each atom's shortest bond and so grow with it, are Eu 6.28, Mn −2.87, O1 −0.08, O2 −0.08 μB.", "This is the lowest state found from 25 collinear starts (17 more did not converge). On the structure relaxed from parallel spins, rougher runs with fewer k-points give the states these energies in meV per Eu or Mn atom, by the share of pairs that are opposed: this order (none of Mn–Mn at 3.92 Å, none of Eu–Eu at 3.88 Å, none at 3.95 Å and all of Eu–Mn at 3.25 Å), −18.0; none of Mn–Mn at 3.92 Å, all of Eu–Eu at 3.88 Å, all at 3.95 Å and half of Eu–Mn at 3.25 Å, −6.7; none of Mn–Mn at 3.92 Å, all of Eu–Eu at 3.88 Å, half at 3.95 Å and half of Eu–Mn at 3.25 Å, −5.2; parallel, 0; all of Mn–Mn at 3.92 Å, none of Eu–Eu at 3.88 Å, none at 3.95 Å and half of Eu–Mn at 3.25 Å, +41. With each relaxed and with the full k-points, this state lies 16.7 meV per Eu or Mn atom below parallel spins. The list leaves out further states, from +1.7 up.", "Band gap (vdW-DF2): none, so it is a metal. The density of states at the Fermi level, averaged over about 0.1 eV, is 1.26 per eV per atom. Its spin polarisation is 72%, in favour of the majority spin. It isn't a half-metal: the majority spin has a gap of 0.15 eV, but the Fermi level lies 0.08 eV below it."], "on_the_method": {"caveats": ["A moment of about 6 μB marks Eu as trivalent, or nearly so. The real trivalent ion has no moment in its ground state, since its orbital moment, which is left out here, cancels its spin. Functionals also tend to put its one empty majority-spin 4f level too low, which can make a gap far too narrow."]}}, "run_times": {"this_calculation": ["VASP, vdW-DF2 single point, 30 runs (20 atoms, spin-polarised): from 3.4 min (24 k-points, light settings) to 1.8 h (72 k-points, light settings) on 32 vCPUs, summing to 15 h.", "The learned potential PET-OMat, finite-difference Hessian to precondition DFT's relaxation, 6 runs (20 atoms): 8 to 14 s each on 4 vCPUs, summing to 66 s.", "VASP, vdW-DF2 relaxation, 6 runs (20 atoms, spin-polarised): from 31 min (90 k-points, 4 steps) to 3.8 h (90 k-points, 8 steps) on 32 vCPUs (AMD EPYC), summing to 11 h.", "VASP, vdW-DF2 single point, with its SCF unconverged, 36 runs (spin-polarised, light settings): from 58 min (20 atoms, 72 k-points) to 4.4 h (40 atoms, 32 k-points) on 32 vCPUs, summing to 67 h.", "VASP, check of an input that wasn't run, unfinished, 19 runs: 1 to 2 s each on 32 vCPUs, summing to 30 s.", "VASP, vdW-DF2 single point with band energies (20 atoms, 200 k-points, bands at 128 k-points, spin-polarised): 94 min on 32 vCPUs (AMD EPYC).", "Together these used 3032 vCPU-hours."]}}